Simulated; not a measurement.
{"formula": "ScCoRuP2", "space_group": "I-4m2", "property": "orbital make-up of the electronic states", "method": {"name": "r²SCAN, with Löwdin's projections of the states", "program": "our DFT code", "known_error": "In our tests on 61 crystals, our DFT code and VASP agreed within 0.05 eV on a centre and 1 point on a share nine times in ten, but another choice of orbitals often changes a share by 10 to 60% of itself, and typically moves a centre by 0.1 eV, or by 0.3 for an early metal's d and 0.7 for a metal's p."}, "notes": ["Our DFT code projects the states on free atoms' orbitals, made orthogonal by Löwdin's method, and our own script averages over energy, so counts and shares are approximate.", "A shell's centre is the mean energy of the middle 80% of its filled states, over all its element's atoms, and its marks are the means around their 10% and 90% points. Its count includes its share of the bonds, so a formally empty shell has one too.", "Energies are from the Fermi level, and states are counted down to −12 eV, or −17 for Sc 3d and P 3p. A shell may have gaps between its marks, so its centre is a mean and needn't be a level. Weight in a distant band can pull a mark far out, and the centre too.", "Densities of states are of both spins, and are converged to about 5%, except beside narrow peaks and in dips. Those at the Fermi level are averaged over about 0.1 eV, so beside a steep edge they take in its tail.", "The rest of the states lies in shells that aren't named, such as most elements' outer s, or in no orbital, as between the atoms. Most metals' empty p shells aren't projected on, so their neighbours' counts and shares take in part of that weight.", "The d shell of Sc is wide enough to take in part of the neighbours' states, so its weight in the filled states and at the Fermi level can be too high.", "The remaining notes are on the crystal's structure and ground state.", "r²SCAN puts the magnetic metals Cr, Fe and Co too low in energy beside many of their compounds, so one that has been made can seem unstable, most of all where that element is among its competing phases."], "values": {"filled_shells": {"Sc 3d": {"electrons_per_atom": 1.9, "centre_eV": -2.78, "lower_mark_eV": -8.2, "upper_mark_eV": -0.4}, "Co 3d": {"electrons_per_atom": 8.0, "centre_eV": -2.3, "lower_mark_eV": -4.6, "upper_mark_eV": -1.0}, "Ru 4d": {"electrons_per_atom": 7.5, "centre_eV": -3.66, "lower_mark_eV": -6.8, "upper_mark_eV": -1.2}, "P 3p": {"electrons_per_atom": 3.6, "centre_eV": -5.8, "lower_mark_eV": -8.5, "upper_mark_eV": -2.8}}, "states_at_the_fermi_level_per_eV_per_atom": 0.41, "mean_states_per_eV_per_atom_in_ranges_from_the_fermi_level": {"−1.5 to 0 eV": 0.65, "−0.3 to 0 eV": 0.4, "0 to 0.3 eV": 0.42, "0 to 1.5 eV": 0.55}, "shares_at_the_fermi_level_percent": {"Co 3d": 27, "Sc 3d": 26, "Ru 4d": 23, "P 3p": 14, "the rest": 10}, "states_at_the_fermi_level_per_eV_per_atom_of_its_element": {"Sc 3d": 0.53, "Co 3d": 0.55, "Ru 4d": 0.47, "P 3p": 0.14}}, "structure": {"cell": {"a": 3.801, "c": 9.412}, "sites": [["Sc", "2a", 0, 0, 0], ["Co", "2c", 0, 0.5, 0.25], ["Ru", "2d", 0, 0.5, 0.75], ["P", "4e", 0, 0, 0.3818]], "relaxed_in": "r²SCAN", "starting_structure": "a calculated one from the Alexandria database"}, "ground_state": {"method": "r²SCAN", "program": "our DFT code", "energy_above_hull_meV_per_atom": 62, "magnetic_order": "none"}, "notes_on_the_results": {"notes": ["Within 1.5 eV of the Fermi level the density of states, per eV and atom and averaged over about 0.1 eV, is highest (1.47) at −1.40 eV. It stays above half of that from −1.58 to −1.07 eV, which reaches beyond those 1.5 eV. Within 1.5 eV of the Fermi level it is lowest (0.30) at the upper end of that range."]}, "run_times": {"this_property": ["Our DFT code, r²SCAN single point with density of states (5 atoms, 10×10×10 k-mesh, 19×19×19 k-mesh for the density of states): 45 s on 4 vCPUs (AMD EPYC)."]}}